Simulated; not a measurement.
{"formula": "PrCuIn", "space_group": "P-62m", "property": "plasma frequency and Fermi velocity", "method": {"name": "r²SCAN", "program": "Our DFT code and BoltzTraP2 26.3.1", "known_error": "In our tests on 28 metals, its plasma frequencies missed the measured ones by 13% in the median and were mostly too high, most of all in the magnets Fe and FeSn, at 1.7 and 2.6 times the measured."}, "notes": ["BoltzTraP2 interpolated the bands from 108 irreducible k-points. The sums over the Fermi surface are at 300 K, without spin–orbit coupling. The plasma frequency is Drude's, unscreened. All electrons are taken to have one mean free path λ, which isn't calculated. Correlations that make electrons heavier are left out.", "The remaining notes are on the crystal's structure and ground state.", "Pr is calculated as trivalent, with its 4f electrons held in the core, so their moment and levels are left out. Its PAW file is pslibrary's, regenerated with an added f projector that was set by agreement with VASP."], "structure": {"cell": {"a": 7.534, "c": 4.183}, "sites": [["Pr", "3f", 0.4144, 0, 0], ["Cu", "1a", 0, 0, 0], ["Cu", "2d", "1/3", "2/3", 0.5], ["In", "3g", 0.7558, 0, 0.5]], "relaxed_in": "r²SCAN", "starting_structure": "a calculated one from the Materials Project"}, "values": {"plasma_frequency_eV": 2.84, "rms_fermi_velocity_1e5_m_per_s": 3.4, "resistivity_times_mean_free_path_1e-16_ohm_m2": 22.3, "lowest_plasma_frequency_eV": 2.25, "highest_plasma_frequency_eV": 3.74, "resistivity_times_mean_free_path_along_best_axis_1e-16_ohm_m2": 12.7, "resistivity_times_mean_free_path_along_worst_axis_1e-16_ohm_m2": 35.8}, "ground_state": {"method": "r²SCAN", "program": "our DFT code", "energy_above_hull_meV_per_atom": 0, "magnetic_order_without_4f_moments": "none"}, "notes_on_the_results": {"notes": ["The plasma frequency is 2.25 eV in the ab plane and 3.74 along c, with a root mean square of 2.84. On their own k-mesh, these sums have 0.61 states per eV and atom at the Fermi level.", "The resistivity times λ is 35.8 × 10⁻¹⁶ Ω m² in the ab plane and 12.7 along c, with a harmonic mean of 22.3."]}, "run_times": {"this_property": ["Our DFT code, r²SCAN single point with band energies (9 atoms, 270 k-points, bands at 42 k-points): 46 s on 4 vCPUs (AMD EPYC).", "Our DFT code, r²SCAN single point with band energies, 2 runs (9 atoms, 270 k-points): 16 s (bands at 108 k-points) and 28 s (bands at 320 k-points) on 16 vCPUs (AMD EPYC).", "BoltzTraP2, band interpolation and Boltzmann transport, 2 runs (9 atoms, 7 bands): 5 s (42 irreducible k-points) and 5 s (108 irreducible k-points) on 4 vCPUs (AMD EPYC).", "Together these used 15 vCPU-minutes."]}}